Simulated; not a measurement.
{"formula": "Sr2CaIrO6", "space_group": "P2_1/c", "property": "surface energy and band edges", "of": {"face": "(1 0 -1)", "termination": "O, with O at 0.26 Å and O at 0.88 Å beneath it as cut"}, "method": {"name": "r²SCAN on a slab, with HSE06 for the band edges that are marked so", "program": "dft", "known_error": "Magnets with a gap are untested, and on ten faces of other crystals ionisation energies were on average 0.8 eV too low in r²SCAN and 0.4 eV off in HSE06, and up to 1.7 and 1.1 too low."}, "notes": ["The slab was started in the crystal's magnetic order, and no other was tried at the face.", "The band edges are the crystal's own, and leave out the face's states in the gap.", "The moments are sizes, for each element's outermost atoms, however deep those lie. Each is within a sphere whose radius is about 0.4 of its atom's shortest bond, so a change in that bond at the face changes the value by that alone.", "The cut breaks 12.5 Sr–O (2.52 to 2.77 Å), 4.2 Ca–O (2.29 Å) and 4.2 Ir–O (1.93 Å) bonds per nm², for the two new faces together.", "The slab's atoms weren't shaken in DFT, so any distortion that orders the orbitals at the face may have been missed. In our tests with a U on six faces whose ions have a choice of orbitals, shaking lowered two surface energies, by 12 and 23%.", "The slab is bare and stoichiometric. A learned potential (PET-OMat) chose its cut and starting positions, from which r²SCAN relaxed it, with its middle held. A reconstruction may have been missed.", "The values leave out spin–orbit coupling.", "The remaining notes are on the crystal's structure and ground state.", "The magnetic orders were compared without spin–orbit coupling, which is strong on Ir, and can change which is lowest.", "r²SCAN can choose the wrong magnetic order, or give one to a crystal that really has none."], "caution": "Some of these results are doubtful; see the notes after them.", "structure": {"cell": {"a": 5.751, "b": 5.856, "c": 9.968, "beta": 124.9}, "sites": [["Sr", "4e", 0.2596, 0.0437, 0.7498], ["Ca", "2a", 0, 0, 0], ["Ir", "2d", 0.5, 0, 0.5], ["O", "4e", 0.1931, 0.0231, 0.2717], ["O", "4e", 0.2702, 0.69, 0.0391], ["O", "4e", 0.3585, 0.2312, 0.0445]], "relaxed_in": "r²SCAN", "starting_structure": "a calculated one from the Materials Project", "slab": {"atoms": 60, "thickness_A": 17.3, "surface_cell": {"a": 5.86, "b": 8.18, "gamma": 90.0}}}, "values": {"surface_energy_J_per_m2": 1.4, "ionisation_energy_eV": 5.39, "electron_affinity_eV": 4.76, "ionisation_energy_hse06_eV": 6.44, "electron_affinity_hse06_eV": 4.63, "gap_at_face_eV": 0.47, "filled_surface_states_above_valence_top_eV": 0.17, "tensile_surface_stress_averaged_over_directions_N_per_m": 0.2, "outer_atoms_move_out_from_slab_middle_A": {"O": -0.31}, "moment_within_spheres_of_topmost_atoms_μB": {"Ir": 1.0}, "their_moment_within_spheres_in_the_crystal_μB": {"Ir": 1.17}}, "ground_state": {"method": "r²SCAN", "program": "dft", "energy_above_hull_meV_per_atom": 0, "magnetic_order": "antiferromagnetic"}, "notes_on_the_results": {"notes": ["The surface stress isn't converged with thickness: a thinner slab gives 0.6 N/m.", "Another cut of this face gives 1.27 J/m².", "The remaining notes are on the crystal's structure and ground state.", "Without a U, the gap in r²SCAN of a compound with moments on an open d shell can be several times too narrow."]}, "run_times": {"this_property": ["The learned potential PET-OMat, first guess at the structure, which DFT may not use (20 atoms): 7 s on 4 vCPUs (Intel Xeon).", "The learned potential PET-OMat, screening and relaxations of candidate slabs, 3 runs (at most 96 atoms): from 95 s (1 face) to 5.2 min (14 faces) on 16 vCPUs, summing to 9.2 min.", "r²SCAN relaxation in a fixed cell, 8 runs (spin-polarised, cell with vacuum): from 84 s (40 atoms, 16 k-points, 7 steps) to 6.6 min (60 atoms, 49 k-points, 5 steps) on 16 vCPUs (AMD EPYC), summing to 21 min.", "r²SCAN single point, 16 runs (spin-polarised): from 19 s (20 atoms, 120 k-points) to 9.1 min (60 atoms, 100 k-points, cell with vacuum) on 16 vCPUs, summing to 37 min.", "r²SCAN single point with band energies, 5 runs (spin-polarised): from 9 s (20 atoms, 30 k-points, bands at 1 k-point) to 13 min (60 atoms, 100 k-points, bands at 38 k-points, cell with vacuum) on 16 vCPUs (AMD EPYC), summing to 20 min.", "HSE06 single point with band energies (20 atoms, 30 k-points, bands at 3 k-points, spin-polarised): 57 s on 16 vCPUs (AMD EPYC).", "HSE06 single point, 3 runs (40 atoms, spin-polarised, cell with vacuum): from 31 min (6 k-points) to 63 min (16 k-points) on 16 vCPUs (AMD EPYC), summing to 2.1 h.", "Together these used 57 vCPU-hours.", "These runs were for 4 cuts of its faces together."]}}